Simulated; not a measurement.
{"formula": "GeSiON2", "space_group": "Cm", "property": "effective masses", "method": {"name": "r²SCAN without spin–orbit coupling or phonons, as the bare bands' conductivity masses, averaged over each edge's carriers at 300 K", "program": "The DFT code and BoltzTraP2 26.3.1", "known_error": "We have no test on bands as narrow as its holes', whose masses depend strongly on the functional, and whose real carriers often hop as small polarons, while in our tests the electrons' masses of 12 semiconductors were 8% off HSE06's."}, "notes": ["A carrier's mass is the harmonic mean over directions.", "The distance to the next band is the least at one k-point, among the states within 0.1 eV of the edge.", "The remaining notes are on the crystal's structure and ground state.", "The gap in r²SCAN is typically 20 to 30% too narrow, by our tests."], "structure": {"cell": {"a": 5.623, "b": 9.077, "c": 4.987, "beta": 90.49}, "sites": [["Ge", "4b", 0, 0.1781, 0], ["Si", "4b", 0.195, 0.3266, 0.4952], ["O", "2a", 0.1119, 0, 0.9485], ["O", "2a", 0.6585, 0, 0.4212], ["N", "4b", 0.2124, 0.2989, 0.8346], ["N", "4b", 0.4633, 0.2734, 0.354]], "relaxed_in": "r²SCAN", "starting_structure": "a calculated one from the Materials Project"}, "values": {"electron_mass_mₑ": 0.46, "electron_masses_by_direction_mₑ": {"at 15° from [101]": 0.42, "at 8° from [10−1]": 0.47, "along b": 0.5}, "electron_density_of_states_mass_mₑ": 0.45, "effective_density_of_conduction_states_at_300_K_per_cm3": 7.6e+18, "conduction_bottom_at": "Γ", "distance_to_the_next_conduction_band_eV": 2.4, "hole_mass_mₑ": 3.0, "hole_masses_by_direction_mₑ": {"along a": 1.7, "along b": 3.0, "along c": 19}, "hole_density_of_states_mass_mₑ": 4.6, "effective_density_of_valence_states_at_300_K_per_cm3": 2.4e+20, "valence_top_at": "Γ", "distance_to_the_next_valence_band_eV": 0.36}, "ground_state": {"method": "r²SCAN", "program": "dft", "energy_above_hull_meV_per_atom": 51, "magnetic_order": "none"}, "run_times": {"this_property": ["r²SCAN single point with band energies, 2 runs (10 atoms, 72 k-points): 13 s (bands at 132 k-points) and 18 s (bands at 129 k-points) on 4 vCPUs (AMD EPYC).", "r²SCAN single point with band energies, 3 runs (10 atoms, 72 k-points): from 8 s (bands at 286 k-points) to 10 s (bands at 320 k-points) on 16 vCPUs (AMD EPYC), summing to 28 s.", "BoltzTraP2, band interpolation and Boltzmann transport (10 atoms, 3 bands, 519 irreducible k-points): 7 s on 4 vCPUs (AMD EPYC).", "Together these used 10 vCPU-minutes."]}}